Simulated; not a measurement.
{"formula": "BaGaSnH", "space_group": "P3m1", "property": "point defect", "of": {"defect": "Ga on Sn's site"}, "method": {"name": "r²SCAN supercell at one k-point, searched from several starting structures in PBEsol, corrected for its size, and set against HSE06's band edges", "program": "VASP 6.6.1, with our DFT code for the band edges and the permittivity, and pydefect 0.10.1 for the correction"}, "notes": ["Only the nearest neighbours are listed, so longer bonds may be left out.", "The remaining notes are on the crystal's structure and ground state.", "With spin–orbit coupling a gap in r²SCAN is usually too narrow, so it needn't be nearer the real one than the gap without."], "caution": "Some of these results are doubtful; see the notes after them.", "values": {"host_band_gap_eV": 0.82, "stable_charges": [0, -1], "transition_levels": [{"charges": "0/-1", "above_valence_band_eV": 0.28, "below_conduction_band_eV": 0.54}], "formation_energy_with_fermi_level_at_valence_band_top_eV": {"+1": 0.89, "0": 0.54, "-1": 0.82}, "formation_energy_with_fermi_level_in_mid_gap_eV": 0.41, "growth_for_these_energies": {"chemical_potentials_from_elements_at_0_K_eV": {"Ga": -0.33, "Sn": -0.46}, "in_equilibrium_with": ["solid BaGa₄ from the Materials Project", "solid BaSn from the Materials Project", "solid BaGaSn (structure by analogy)"]}, "opposite_growth": {"chemical_potentials_from_elements_at_0_K_eV": {"Ga": -0.3, "Sn": -0.36}, "in_equilibrium_with": ["solid BaSn₂ from the Materials Project", "solid BaGaSn (structure by analogy)"], "adds_to_formation_energy_eV": 0.06}, "unpaired_electrons": {"0": 1, "-1": 0}, "capture_of_a_carrier": {"charge_before": 0, "captures": "electron", "zero_phonon_line_eV": 0.54, "relaxation_energy_eV": 0.28, "mean_phonon_energy_meV": 57, "huang_rhys_factor": null, "classical_barrier_to_nonradiative_capture_eV": 0.06, "emission_peak_if_radiative_eV": null, "emission_width_at_300_K_eV": null}}, "structure": {"cell": {"a": 4.561, "c": 5.387}, "sites": [["Ba", "1a", 0, 0, 0], ["Ga", "1b", "1/3", "2/3", 0.4172], ["Sn", "1c", "2/3", "1/3", 0.5419], ["H", "1b", "1/3", "2/3", 0.0985]], "relaxed_in": "r²SCAN", "starting_structure": "a calculated one from the Materials Project"}, "ground_state": {"method": "r²SCAN", "program": "our DFT code", "energy_above_hull_meV_per_atom": 0, "magnetic_order": "none"}, "notes_on_the_results": {"notes": ["Charges from +1 to −1 were calculated, in a supercell of 48 atoms whose images lie 10.6 Å apart. There, at one mean-value k-point, away from Γ, VASP relaxed nine defect structures with PBEsol, and then, with r²SCAN, the best at each charge that the defect held. A relaxation stops, often at its first step in the second functional, once it is predicted to gain under 4 meV more in the first or 8 meV in the second, and that gain is counted. One that runs out of steps may have up to 50 meV left. The size correction (after Kumagai and Oba) uses a static permittivity of 16 to 22 by axis. Across a direct gap of only 0.55 eV that permittivity may be too large, and so the correction too small.", "Aligned by the mean electrostatic potential, HSE06's valence-band top lies 0.12 eV below r²SCAN's, and its conduction-band bottom 0.20 eV above r²SCAN's, whose gap is 0.50 eV with the supercell's settings. These values leave out spin–orbit coupling, which narrows the ground state's gap by 0.13 eV. Unless it is said below, a deep level stays put while those edges move, so its depth changes by that edge's shift.", "No positive state was found to be stable in the gap (though the crossing (+1/0) lies only 0.35 eV inside the valence band).", "At a charge of −1, it has 3 Ga at 2.56 Å and 3 Ba at 3.52 Å, where Sn had 3 Ga at 2.72 Å and 3 Ba at 3.61 Å. At a charge of 0, with one unpaired electron and 53% of the atoms' spin on one Ga, it has 3 Ga at 2.58 Å and 3 Ba at 3.71 Å, where Sn had 3 Ga at 2.72 Å and 3 Ba at 3.61 Å.", "By these energies the crystal can't form from H₂ at 1000 K and 1 bar (−0.71 eV for H), so the growth that needs the least of that gas is taken, whether or not it is the best.", "At a charge of 0 the defect can capture an electron from the conduction-band bottom, which frees 0.54 eV. The atoms then move, by 3.3 amu^½ Å in mass-weighted distance, and give 0.28 eV to phonons, so the emission peaks at 0.27 eV. Of that relaxation, 0.04 eV is the correction for the cell's size, mostly for the ions' polarisation beyond it. The motion and its forces are only those within the cell. By the forces that set off that motion, the phonons' mean energy is 57 meV, and so the Huang–Rhys factor is 4.9. That makes the band 0.29 eV wide at half its height in the cold, and 0.33 eV at 300 K. The two states' parabolas cross 0.06 eV up, which is the classical barrier to capture without light. Any error in HSE06's gap passes into these energies. Stiff modes rule the phonons' mean energy, and far softer ones the atoms' motion, so that Huang–Rhys factor can't be trusted. By these energies so much of what the capture frees goes to phonons that it would hardly give light, so its peak and width are only for information. In our tests in GaN, this method's emission peaks were 0.15 to 0.9 eV too low.", "The remaining notes are on the crystal's structure and ground state.", "At its size, the gap in r²SCAN is typically 20 to 40% too narrow, by our tests, and can be under half the real one."], "on_the_method": {"known_error": "This sort of defect wasn't checked systematically, but donors' levels deeper than 0.1 eV were 0.4 eV from measured ones on average, and anion vacancies' 0.6 eV; formation energies were 0.5 eV off for Schottky and Frenkel pairs, nearly all in halides, and a like calculation of neutral oxygen vacancies was 0.8 eV off."}}, "run_times": {"this_property": ["Our DFT code, r²SCAN single point (4 atoms, 5×5×5 k-mesh): 6 s on 4 vCPUs (Intel Xeon).", "Our DFT code, HSE06 single point (4 atoms, 144 k-points): 18 s on 16 vCPUs (Intel Xeon).", "Our DFT code, r²SCAN single point with band energies (4 atoms, 243 k-points, bands at 4 k-points): 8 s on 4 vCPUs (Intel Xeon).", "Our DFT code, r²SCAN DFPT Γ-point phonons, permittivity and Born charges with their ground state (4 atoms, 448 k-points, 1,183-point k-mesh for the density and further k-points of its own for the field's response): 34 s on 16 vCPUs (AMD EPYC).", "pydefect, finite-size charge corrections, 14 runs: 2 to 4 s each on 4 vCPUs (Intel Xeon), summing to 30 s.", "Its runs, timed or not, include those on the perfect crystal, and any on an element, but not those behind its hull of competing phases."]}}